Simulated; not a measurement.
{"formula": "RbI", "space_group": "Fm-3m", "property": "sound speeds, the Debye temperature, and rough estimates of the thermal conductivity", "method": {"name": "Christoffel's equation for sound, starting from the crystal as relaxed in LDA", "program": "dft", "run_in": "LDA", "by_quantity": ["Debye temperature, longitudinal speed of sound, transverse speed of sound: LDA, from the elastic constants"], "in_general": "The elastic constants, from strained cells in the ground state's own method, give the speeds and the Debye temperature. Cahill's model gives the conductivity of a glass, and Slack's formula a rough one for the crystal, with no scattering calculated and the anharmonicity guessed from Poisson's ratio. In our test on 51 measured crystals, with r²SCAN's elastic constants, Slack's was typically off by a factor of 2.6, either way. The ground state's own program gives the stresses. Our own scripts fit the elastic constants to them, and apply the published formulas."}, "structure": {"cell": {"a": 7.105}, "sites": [["Rb", "4a", 0, 0, 0], ["I", "4b", 0.5, 0.5, 0.5]], "relaxed_in": "LDA", "starting_structure": "a measured one from the Crystallography Open Database"}, "values": {"longitudinal_sound_speed_of_a_polycrystal_in_km/s": 2.42, "shear_sound_speed_of_a_polycrystal_in_km/s": 1.26, "Debye_mean_of_the_sound_speeds_in_km/s": 1.27, "highest_sound_speed_in_any_direction_in_km/s": 3.1, "lowest_sound_speed_in_any_direction_in_km/s": 0.82, "acoustic_impedance_of_a_polycrystal_in_MRayl": 9.5, "Debye_temperature_from_the_elastic_constants_in_K": 107, "least_lattice_thermal_conductivity_at_300_K_by_Cahill's_model_in_W/(m_K)": 0.22, "lattice_thermal_conductivity_at_300_K_by_Slack's_formula_in_W/(m_K)": 0.9}, "notes_on_the_results": {"notes": ["Sound, from the elastic constants by the DFT code's LDA: in a polycrystal 2.42 km/s lengthwise and 1.26 in shear, from a bulk modulus of 14.7 GPa, a shear modulus of 6.3 GPa and a density of 3.93 g/cm³. Its acoustic impedance is 9.5 MRayl.", "The three waves' speeds in km/s are 3.10, 0.82 and 0.82 along a. Over all directions they range from 0.82 to 3.10.", "Debye temperature: 107 K, from a mean speed of 1.27 km/s, which is over the single crystal's directions and weights the slowest waves most.", "Cahill's model gives 0.22 W/(m K) at 300 K for the conductivity that its lattice would have as a glass, which is roughly the least that it could have.", "Slack's formula gives 0.86 W/(m K) at 300 K, for 2 atoms in the primitive cell and a Grüneisen parameter of 1.86, which is only guessed from Poisson's ratio, 0.31. No scattering of phonons was calculated."]}, "run_times": {"this_calculation": ["LDA relaxation in a fixed cell for the elastic constants, 2 runs (2 atoms, 6×6×6 k-mesh, 1 step): 4 s each on 4 vCPUs (Intel Xeon)."]}}